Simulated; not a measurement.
{"material": "amorphous Si₅₅P₃₀K₁₅ oxide", "nominal_atomic_percent": {"K": 5.13, "O": 65.81, "P": 10.26, "Si": 18.8}, "how_its_cells_were_made": "The learned potential PET-MAD-S 1.6 cooled 6 melts of about 102 atoms (starting temperature 3800 to 4400 K) at 84 to 98 K/ps, with its pressure corrected to DFT's, to 45% of their starting temperature, and then to 300 K in a few ps. VASP, in r²SCAN+rVV10 without spin, then relaxed each glass's atoms and volume at 0 K. Springs kept the hot anions from pairing. So fast a quench leaves more disorder than a real glass has, and the composition may really crystallise or unmix.", "cell": "Number 4 of 6. One cell's values scatter about the glass's.", "atoms_in_the_cell": {"K": 6, "O": 66, "P": 10, "Si": 19}, "structure": {"method": "A learned potential's quench, last relaxed in r²SCAN+rVV10 by our DFT code.", "cubic_cell_side_angstrom": 11.566, "positions_angstrom": {"K": [[2.22, 1.2, 9.63], [7.0, 5.23, 2.2], [3.33, 0.12, 2.81], [4.49, 3.46, 5.06], [1.07, 9.49, 0.16], [8.28, 3.15, 4.87]], "O": [[7.48, 10.02, 0.64], [4.77, 7.73, 2.64], [5.98, 3.81, 7.36], [7.59, 7.38, 10.39], [11.34, 9.17, 7.47], [9.28, 9.82, 2.56], [5.99, 0.4, 1.95], [1.48, 4.53, 6.53], [9.98, 3.91, 9.28], [5.83, 1.24, 4.34], [2.68, 6.53, 3.74], [1.39, 4.3, 3.47], [4.85, 7.08, 5.18], [8.75, 8.6, 7.24], [4.33, 4.12, 9.74], [6.53, 6.28, 7.02], [0.71, 2.61, 5.12], [10.04, 6.29, 10.39], [8.62, 9.98, 5.07], [10.59, 1.54, 1.05], [6.75, 9.83, 3.11], [0.83, 6.83, 6.2], [2.55, 5.79, 10.62], [3.22, 9.0, 4.46], [7.41, 7.67, 5.07], [9.59, 10.98, 8.03], [7.63, 0.62, 9.25], [6.57, 2.64, 10.25], [4.9, 9.69, 1.18], [7.07, 2.62, 2.56], [5.76, 0.3, 10.89], [2.01, 11.14, 4.98], [10.03, 7.69, 5.2], [8.06, 0.48, 3.41], [1.52, 10.1, 9.06], [9.13, 2.03, 7.66], [10.5, 3.58, 3.55], [1.53, 7.64, 8.43], [0.86, 2.28, 7.62], [4.87, 6.69, 9.62], [6.18, 5.05, 11.39], [4.19, 4.95, 1.94], [8.37, 4.59, 7.28], [0.81, 2.04, 2.72], [0.2, 11.19, 2.35], [6.99, 5.33, 9.19], [8.09, 1.22, 0.05], [0.12, 6.62, 3.62], [0.73, 8.95, 4.7], [2.96, 5.71, 8.03], [5.67, 7.43, 0.36], [10.67, 3.8, 6.61], [9.88, 10.77, 0.13], [3.14, 8.03, 0.71], [6.6, 5.13, 4.62], [2.17, 9.3, 6.72], [0.24, 5.54, 8.54], [1.42, 0.89, 0.54], [0.31, 4.52, 11.01], [3.61, 2.57, 2.67], [4.76, 2.93, 0.49], [1.31, 5.96, 1.41], [9.45, 8.21, 0.49], [9.76, 8.78, 9.59], [10.12, 1.13, 9.97], [2.42, 3.66, 0.7]], "P": [[0.6, 3.28, 6.58], [6.85, 4.94, 7.73], [0.4, 0.9, 1.63], [6.66, 1.3, 3.11], [2.01, 9.7, 5.19], [0.33, 3.17, 3.67], [4.55, 8.12, 1.12], [6.91, 1.13, 10.55], [1.26, 9.08, 8.03], [3.78, 3.56, 1.59]], "Si": [[6.27, 10.4, 1.65], [1.41, 5.87, 3.01], [10.96, 5.1, 9.82], [5.47, 3.71, 10.83], [1.42, 6.05, 7.54], [1.7, 5.0, 0.16], [9.16, 7.62, 10.56], [8.18, 10.43, 3.6], [9.68, 0.8, 11.5], [0.03, 7.48, 4.98], [3.68, 5.61, 9.47], [9.03, 9.69, 0.98], [9.84, 9.39, 8.11], [9.16, 0.8, 8.7], [3.89, 7.55, 4.0], [9.54, 3.59, 7.78], [6.36, 6.46, 5.38], [8.68, 8.45, 5.63], [6.25, 6.43, 10.47]]}}, "density": {"method": "The volume that VASP's r²SCAN+rVV10 gave after the learned potential's quench.", "known_error": "It was 4% from the measured density (root mean square) in 45 oxide glasses and dense films.", "g_per_cm3": 2.29}, "thermal_conductivity": {"method": "Calculated by the harmonic theory of Allen and Feldman, in r²SCAN+rVV10 without spin, by our plane-wave PAW DFT code. That relaxed the cell's atoms again at its volume, to 0.003 eV/Å, and found its force constants by perturbation theory, at 500 eV and Γ. They were interpolated to 4×4×4 wavevectors, with the long-ranged forces of the Born charges. A mode's diffusivity sums its couplings to the others by the heat flux, and we gave that sum's delta function a Gaussian's standard deviation of 1.5 meV, which is four spacings of the lower half of the modes. The modes have Bose–Einstein statistics, and the structure is frozen at every temperature. Anharmonicity, the long free paths of sound waves, any electrons' heat and a film's interfaces are left out.", "known_error": "It usually reads low, and it failed its check on films. For about 55 bulk oxide glasses at room temperature, it gave a median 0.8 of the measured value, and 0.65 to 1.1 for eight in ten. About a quarter of those were measured as diffusivities, which we multiplied by our own heat capacities. For 19 oxide and nitride films the median was 0.8 too, but that range was 0.5 to 1.6, and it predicted the changes between one laboratory's films no better than assuming none. In–Zn and In–Ga–Zn oxides read 0.45 to 0.75, and no oxide of Hf or Zr could be checked. Other temperatures are nearly unchecked, and the cold values can be much lower still, as Si₃N₄'s was at 100 K.", "at_300_k_w_per_m_k": 0.639, "along_x_y_and_z_at_300_k_w_per_m_k": [0.655, 0.562, 0.7], "by_temperature_w_per_m_k": {"100 K": 0.342, "150 K": 0.457, "200 K": 0.537, "250 K": 0.595, "300 K": 0.639, "400 K": 0.701, "500 K": 0.74, "600 K": 0.766}}, "dielectric_response": {"method": "Perturbation theory in r²SCAN+rVV10 by our DFT code, on a shifted 2×2×2 mesh, with the ions' part from the harmonic modes at Γ. One soft mode can dominate that part in a cell.", "known_error": "These weren't themselves checked against measurements. In 356 oxide cells both constants were a median 2% above those of a method in VASP, whose static constant erred by about 25% against measured oxides. That one was 1.6 to 1.8 times too high for five of nine films with much La or Zr, and only 0.4 to 0.6 of the four highest measured constants, those of Nb₂O₅, SrTa₂O₆, LaLuO₃ and a bismuth borate.", "electronic_dielectric_constant": 2.16, "static_dielectric_constant": 5.04, "mean_born_charges_e": {"K": 1.2, "O": -1.54, "P": 3.3, "Si": 3.24}}, "run_times": ["r²SCAN+rVV10 relaxation, perturbation theory with a field and Allen–Feldman sums in our DFT code (101 atoms): 513 s on 16 vCPUs (AMD EPYC)."]}